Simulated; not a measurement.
{"title": "The binding of Cu–F pairs in Ru", "host": {"structure": "hexagonal close-packed", "space_group": "P6_3/mmc (194)", "sites_in_the_supercell": 96, "its_shortest_side_Å": 10.8}, "method": "Plane-wave PAW DFT in VASP 6.6.1, at 0 K and with no zero-point energy, in one periodic supercell of the ideal crystal. The learned potential PET-MAD proposed starts, and r²SCAN relaxed them. PBEsol and RPBE are single points on those structures, scaled to each one's own volume, and might themselves prefer others. All three share r²SCAN's corrections for a denser k-mesh and for elastic images. Relaxations were at a fixed lattice, at 420 eV on a 3×3×2 shifted mesh. The pairs' began shaken, and any symmetry that they nearly ended with was then made exact. The guests' values are from final single points at 500 eV, on a 4×4×4 shifted mesh, with Gaussian smearing of 0.2 eV extrapolated to none. The denser mesh is 6×6×6 shifted, with r²SCAN's density held, so VASP warns of its stress and forces, which aren't used. The ratios of the host's axes are r²SCAN's in our DFT code, another code. The potential relaxed 25 placings of the pair, and r²SCAN 6 of those: the nearest few, and the potential's lowest. So a lower form, or a bound one further apart, can have been missed. Sites are compared without the correction for images, with a replaced atom going to the bulk. No run with a guest had spin.", "definitions": "A binding energy is the total energy of the two lone guests' cells, less that of the pair's cell and the perfect one, so it's positive where they attract. It's corrected for each cell's elastic energy with its periodic images, by point dipoles in an anisotropic continuum, from r²SCAN's stresses and stiffness in all three methods. Each guest is on the site that r²SCAN found lowest for it alone, of those listed as tried, and may shift in a pair. Only the lowest place of each sort is given, and another, such as a second kind of void, can lie within 0.03 eV. The host lacks only the atoms that the guests replace. No further vacancy, antisite or third guest takes part, and nothing precipitates, though any of those may lie far lower. Spins are collinear, with no spin–orbit coupling. A relaxation volume is that by which the free crystal would swell, and a moment is that in the atom's own sphere. A guest's neighbours are the host's atoms up to 0.35 Å beyond its nearest. A lone guest's offset of under 0.1 Å from its site may only be left from a shaken start.", "lab_check": "Pairs of two substitutional guests narrowly missed one of our marks against measurements. For five first-neighbour pairs of In in Cu and Ag, measured by perturbed angular correlation (tabulated by Baumvol et al., Phys. Rev. B 22, 5115), r²SCAN's mean error is 0.032 eV, or 29% of their mean binding, where the mark was 30%. But its mean error in their differences is 78% of the mean difference, where the mark was 70%. The sign is right in those five, and in five of six others of In in Ag (measured by Sternik and Królas). The sixth, In–Mn, attracts in the lab, while r²SCAN finds next to no binding. No other host, and no non-metal guest, was checked.", "known_errors": "The cell's size is probably the largest error. Going from 108 to 256 atoms moved r²SCAN's binding energy of the closest pair by 0.004 eV (2%) for Al–Al in Cu and 0.005 (10%) for Cu–Cu in Al, but by 0.08 (48%) for Ti–O in Al, whose greatest fell by 0.06 (60%). So one of under about 0.1 eV may be the cell's, even where the methods agree. Relaxing at the coarser settings can leave 0.02 eV, which is 20% of a weak binding of 0.1 eV. In five cases, denser meshes moved r²SCAN's by up to 0.024 eV (at most 14% of a case's largest), and the other two methods', with the shared correction, by up to 0.04 (at most 42%). In two, a higher cutoff with harder datasets moved them by up to 0.008 eV (5%). Those tests moved a lone guest's relaxation volume by up to 1.3 Å³ (20%). A harder search with the same potential, from another seed, found no lower pair in 6 of 6 cases. All these tests were in Al or Cu, but for one of the self-consistent mesh in Mo. Halving the smearing moves a binding energy by 0.005 eV on average (5% of a weak one), and by up to 0.025. No second code has repeated these values.", "host's_volume_per_atom_Å³": {"r²SCAN": 13.56, "PBEsol": 13.33, "RPBE": 13.97}, "lone_guests_in_r²SCAN": {"Cu": {"site": "in place of Ru", "neighbours_Å": "6 Ru at 2.65, 6 Ru at 2.71", "off_its_site_Å": 0.0, "Bader_charge": 0.06, "relaxation_volume_Å³": -1.2, "principal_elastic_dipoles_eV": [-2.9, -2.9, -1.6]}, "F": {"site": "off-centre in a vacancy of Ru", "other_sites_tried_eV_above_it": {"between the sites": 1.45}, "neighbours_Å": "3 Ru at 2.15", "off_its_site_Å": 0.73, "Bader_charge": -0.68, "relaxation_volume_Å³": 0.2, "principal_elastic_dipoles_eV": [-1.3, 1.2, 1.2]}}, "pairs": [{"distance_Å": 2.19, "binding_energy_eV": {"r²SCAN": 0.376, "PBEsol": 0.349, "RPBE": 0.365}, "of_which_the_corrections_eV": {"for_images": -0.001, "to_the_densest_mesh": -0.025}, "r²SCAN": {"their_sites'_distance_Å": 2.71, "shared_neighbours": 3, "change_in_relaxation_volume_Å³": -0.3, "host's_largest_move_Å": 0.09, "Cu": {"neighbours_Å": "2 Ru at 2.59, 1 Ru at 2.60, 1 Ru at 2.61, 2 Ru at 2.63, 1 Ru at 2.66, 2 Ru at 2.78, 1 Ru at 2.80, 1 Ru at 2.90", "off_its_site_Å": 0.18, "Bader_charge": 0.17}, "F": {"neighbours_Å": "1 Ru at 2.24, 2 Ru at 2.31", "off_its_site_Å": 0.77, "Bader_charge": -0.72}}}, {"distance_Å": 2.23, "binding_energy_eV": {"r²SCAN": 0.511, "PBEsol": 0.501, "RPBE": 0.495}, "of_which_the_corrections_eV": {"for_images": -0.001, "to_the_densest_mesh": -0.03}, "r²SCAN": {"their_sites'_distance_Å": 2.65, "shared_neighbours": 2, "change_in_relaxation_volume_Å³": -0.2, "host's_largest_move_Å": 0.05, "Cu": {"neighbours_Å": "2 Ru at 2.59, 2 Ru at 2.62, 1 Ru at 2.67, 2 Ru at 2.68, 2 Ru at 2.71, 2 Ru at 2.85", "off_its_site_Å": 0.13, "Bader_charge": 0.16}, "F": {"neighbours_Å": "2 Ru at 2.13", "off_its_site_Å": 0.74, "Bader_charge": -0.7}}}, {"distance_Å": 3.19, "binding_energy_eV": {"r²SCAN": 0.243, "PBEsol": 0.261, "RPBE": 0.252}, "of_which_the_corrections_eV": {"for_images": -0.001, "to_the_densest_mesh": -0.032}, "r²SCAN": {"their_sites'_distance_Å": 2.65, "shared_neighbours": 0, "change_in_relaxation_volume_Å³": -0.1, "host's_largest_move_Å": 0.06, "Cu": {"neighbours_Å": "2 Ru at 2.64, 1 Ru at 2.65, 2 Ru at 2.67, 2 Ru at 2.69, 2 Ru at 2.70, 2 Ru at 2.72", "off_its_site_Å": 0.03, "Bader_charge": 0.05}, "F": {"neighbours_Å": "3 Ru at 2.18", "off_its_site_Å": 0.68, "Bader_charge": -0.68}}}, {"distance_Å": 3.44, "binding_energy_eV": {"r²SCAN": 0.003, "PBEsol": 0.004, "RPBE": -0.002}, "of_which_the_corrections_eV": {"for_images": -0.001, "to_the_densest_mesh": -0.008}, "r²SCAN": {"their_sites'_distance_Å": 3.79, "shared_neighbours": 2, "change_in_relaxation_volume_Å³": -0.1, "host's_largest_move_Å": 0.06, "Cu": {"neighbours_Å": "1 Ru at 2.64, 3 Ru at 2.65, 2 Ru at 2.66, 2 Ru at 2.70, 2 Ru at 2.71, 2 Ru at 2.72", "off_its_site_Å": 0.0, "Bader_charge": 0.04}, "F": {"neighbours_Å": "1 Ru at 2.14, 2 Ru at 2.15", "off_its_site_Å": 0.73, "Bader_charge": -0.68}}}, {"distance_Å": 3.57, "binding_energy_eV": {"r²SCAN": 0.031, "PBEsol": 0.028, "RPBE": 0.014}, "of_which_the_corrections_eV": {"for_images": -0.001, "to_the_densest_mesh": -0.014}, "r²SCAN": {"their_sites'_distance_Å": 4.27, "shared_neighbours": 3, "change_in_relaxation_volume_Å³": -0.2, "host's_largest_move_Å": 0.05, "Cu": {"neighbours_Å": "3 Ru at 2.64, 3 Ru at 2.66, 6 Ru at 2.72", "off_its_site_Å": 0.0, "Bader_charge": 0.06}, "F": {"neighbours_Å": "3 Ru at 2.14", "off_its_site_Å": 0.7, "Bader_charge": -0.67}}}], "greatest_binding_energy_of_these_eV": {"r²SCAN": 0.511, "PBEsol": 0.501, "RPBE": 0.495}, "the_methods'_agreement": {"r²SCAN's_lowest_form_within_0.15_Å_of_the_closest": "attracts in r²SCAN, PBEsol and RPBE", "each_method's_lowest_form": "attracts in r²SCAN, PBEsol and RPBE", "methods_that_prefer_another_form_than_r²SCAN's_by_over_0.02_eV": "none"}, "pairing_constant": {"about": "The number of pairs over the product of the lone guests' numbers, all three counted per host atom, in a dilute solution at equilibrium. It's summed over the listed forms that bind, each by its number of orientations, and has no vibrational or magnetic entropy, so it's good only to an order of magnitude at best. It's less sure where a lone guest rattles on its site, as F does in Cu, whose 24 orientations could as well count as one. The guests may not move fast enough to reach it.", "log10_at_100_°C": {"r²SCAN": 7.4, "PBEsol": 7.2, "RPBE": 7.2}, "log10_at_400_°C": {"r²SCAN": 4.3, "PBEsol": 4.3, "RPBE": 4.2}}, "atoms_near_r²SCAN's_lowest_pair_Å": "Cu 0.00 0.00 0.00; F 1.47 -0.85 1.45; Ru 1.45 -2.45 0.06; Ru 2.85 -0.03 0.06; Ru 0.10 1.50 -2.10; Ru -1.25 -0.84 -2.10; Ru -1.26 2.30 0.05; Ru -2.62 -0.06 0.05; Ru 1.44 -0.83 -2.09; Ru 0.09 1.51 2.21; Ru -1.26 -0.83 2.21; Ru 1.46 2.29 0.07; Ru -1.25 -2.40 0.07; Ru 2.83 -3.23 2.20; Ru 4.21 -0.84 2.20; Ru 2.84 1.54 2.20; Ru 0.08 -3.23 2.20; Ru 1.46 -2.38 4.32; Ru 2.80 -0.08 4.32; Ru 0.13 -0.07 4.33", "doubts": ["Some of these results are doubtful; see the notes after them."], "notes_on_the_results": {"doubts": ["Alone, F is in effect an interstitial bound to a vacancy, so part of a binding may be to the vacancy."]}, "run_times": ["a reference's energy against its size, by r²SCAN in VASP (2 atoms): 155 s on 32 vCPUs (AMD EPYC).", "a reference's energy against its size, by PBEsol in VASP (2 atoms): 89 s on 32 vCPUs (AMD EPYC).", "a reference's energy against its size, by RPBE in VASP (2 atoms): 108 s on 32 vCPUs (AMD EPYC).", "a relaxation by r²SCAN at the quick settings, in VASP, 14 runs (96 to 97 atoms): 1,445 to 33,849 s each on 32 vCPUs (AMD EPYC, Intel Xeon).", "the strained host, for its stiffness, by r²SCAN in VASP, 6 runs (2 atoms): 556 to 1,048 s each on 32 vCPUs (AMD EPYC).", "tests of the perfect cell for a distortion and a moment, by r²SCAN in VASP (96 atoms): 9,716 s on 32 vCPUs (AMD EPYC).", "a single point by r²SCAN at the final settings, and on a denser mesh with its density held, in VASP, 9 runs (96 to 97 atoms): 3,997 to 26,872 s each on 32 vCPUs (AMD EPYC, Intel Xeon).", "a search with the learned potential PET-MAD, 6 runs: 42 to 212 s each on 8 vCPUs (AMD EPYC, Intel Xeon).", "a single point by PBEsol at the final settings, in VASP, 8 runs (96 atoms): 826 to 3,940 s each on 32 vCPUs (AMD EPYC, Intel Xeon).", "a single point by RPBE at the final settings, in VASP, 8 runs (96 atoms): 623 to 4,208 s each on 32 vCPUs (AMD EPYC, Intel Xeon)."]}